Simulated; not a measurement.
{"formula": "HfFeCoB2", "space_group": "I-4m2", "property": "orbital make-up of the electronic states", "method": {"name": "r²SCAN, with Löwdin's projections of the states", "program": "our DFT code", "known_error": "In our tests on 61 crystals, our DFT code and VASP agreed within 0.05 eV on a centre and 1 point on a share nine times in ten, but another choice of orbitals often changes a share by 10 to 60% of itself, and typically moves a centre by 0.1 eV, or by 0.3 for an early metal's d and 0.7 for a metal's p."}, "notes": ["Our DFT code projects the states on free atoms' orbitals, made orthogonal by Löwdin's method, and our own script averages over energy, so counts and shares are approximate.", "A shell's centre is the mean energy of the middle 80% of its filled states, over all its element's atoms, and its marks are the means around their 10% and 90% points. Its count includes its share of the bonds, so a formally empty shell has one too.", "Energies are from the Fermi level, and states are counted down to −12 eV, or −17 for Hf 5d and B 2p. A shell may have gaps between its marks, so its centre is a mean and needn't be a level. Weight in a distant band can pull a mark far out, and the centre too.", "Densities of states are of both spins, and are converged to about 5%, except beside narrow peaks and in dips. Those at the Fermi level are averaged over about 0.1 eV, so beside a steep edge they take in its tail.", "The rest of the states lies in shells that aren't named, such as most elements' outer s, or in no orbital, as between the atoms. Most metals' empty p shells aren't projected on, so their neighbours' counts and shares take in part of that weight.", "These states are calculated without spin–orbit coupling, which would split Hf 5d.", "The remaining notes are on the crystal's structure and ground state.", "r²SCAN puts the magnetic metals Cr, Fe and Co too low in energy beside many of their compounds, so one that has been made can seem unstable, most of all where that element is among its competing phases.", "r²SCAN can give a metal moments that are too large, or that the real one lacks, and can choose the wrong order."], "caution": "The crystal's structure or ground state is in some doubt; see the notes after the results.", "values": {"filled_shells": {"Hf 5d": {"electrons_per_atom": 3.0, "centre_eV": -3.66, "lower_mark_eV": -8.5, "upper_mark_eV": -0.8}, "Fe 3d": {"electrons_per_atom": 6.7, "centre_eV": -3.21, "lower_mark_eV": -5.4, "upper_mark_eV": -1.2}, "Co 3d": {"electrons_per_atom": 7.8, "centre_eV": -2.67, "lower_mark_eV": -4.8, "upper_mark_eV": -0.9}, "B 2p": {"electrons_per_atom": 2.7, "centre_eV": -4.13, "lower_mark_eV": -7.5, "upper_mark_eV": -1.3}}, "states_at_the_fermi_level_per_eV_per_atom": 0.51, "mean_states_per_eV_per_atom_in_ranges_from_the_fermi_level": {"−1.5 to 0 eV": 0.48, "−0.3 to 0 eV": 0.43, "0 to 0.3 eV": 0.52, "0 to 1.5 eV": 0.64}, "shares_at_the_fermi_level_percent": {"Fe 3d": 36, "Co 3d": 30, "Hf 5d": 16, "B 2p": 13, "the rest": 5}, "states_at_the_fermi_level_per_eV_per_atom_of_its_element": {"Hf 5d": 0.42, "Fe 3d": 0.92, "Co 3d": 0.76, "B 2p": 0.17}}, "structure": {"cell": {"a": 3.378, "c": 9.034}, "sites": [["Hf", "2a", 0, 0, 0], ["Fe", "2c", 0, 0.5, 0.25], ["Co", "2d", 0, 0.5, 0.75], ["B", "4e", 0, 0, 0.4007]], "relaxed_in": "r²SCAN", "starting_structure": "a calculated one from the Alexandria database"}, "ground_state": {"method": "r²SCAN", "program": "our DFT code", "energy_above_hull_meV_per_atom": 177, "magnetic_order": "ferromagnetic", "kind_of_order_is_decided_in_this_method": false}, "notes_on_the_results": {"notes": ["Within 1.5 eV of the Fermi level the density of states, per eV and atom and averaged over about 0.1 eV, is highest (0.92) at +0.70 eV. Within 1.5 eV of the Fermi level it is lowest (0.37) at −0.35 eV.", "The remaining notes are on the crystal's structure and ground state.", "The magnetic order is undecided, since the lowest states are too close to rank with confidence."]}, "run_times": {"this_property": ["Our DFT code, r²SCAN single point with density of states (5 atoms, 11×11×11 k-mesh, 21×21×21 k-mesh for the density of states, spin-polarised): 41 s on 16 vCPUs (AMD EPYC)."]}}